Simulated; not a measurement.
{"series": "The ions of Ir(CO)L (L neutral), in the gas", "what_changes": "the ligand L", "about": "These values are gathered from the members' own records, and the series may have further members that aren't given here. A pair of members is compared in the methods that have both. The methods disagree on it if two put it in opposite orders, each by more than any stated margin, and it's otherwise too close to tell if one is within that margin. Signs are counted likewise. A percentage is null where the mean size is within the margin. Agreement between methods doesn't show that they're right.", "quantities": [{"quantity": "the vertical ionisation energy, in eV", "methods_and_checks": ["Single points in PySCF, in a triple-zeta basis with diffuse functions (quadruple zeta for CCSD(T)), on ωB97X-D3(BJ) structures, with a shared spin–orbit shift and, unless the value is vertical, zero-point energy. A member may never have been made. The check that follows covers only the members that are marked as within it. On 24 measured vertical ionisation energies of transition metals' compounds (d⁰ and d¹⁰ halides and oxides, metallocenes and two carbonyls), ωB97M-V is off by a mean of 0.22 eV (2.3%), which passes the limit of 5% that was set beforehand, as do its trends."], "members": [{"member": "Ir(C2H4)(CO) (L = C2H4, ethylene)", "ωB97M-V": 7.87, "PBE0-D3(BJ)": 7.93, "r²SCAN-D4": 8.03, "B2GP-PLYP-D3(BJ)": 8.14, "CCSD(T)": 8.07}, {"member": "Ir(CO)2 (L = CO, carbonyl)", "ωB97M-V": 8.36, "PBE0-D3(BJ)": 8.45, "r²SCAN-D4": 8.56, "B2GP-PLYP-D3(BJ)": 8.61, "CCSD(T)": 8.52}, {"member": "Ir(CO)(NO) (L = NO, nitrosyl)", "note": "The double hybrid lies 0.66 eV outside the other functionals' range for this value. Either side may be wrong, as where one determinant describes a species badly. In the reference determinant of B2GP-PLYP-D3(BJ), Ir(CO)(NO)⁺ at the neutral's structure is a mixture of spins (⟨S²⟩ is 1.10, against 0.75 for a pure doublet), which makes B2GP-PLYP-D3(BJ) less sure.", "ωB97M-V": 8.73, "PBE0-D3(BJ)": 8.91, "r²SCAN-D4": 8.98, "B2GP-PLYP-D3(BJ)": 9.65, "CCSD(T)": 9.08}, {"member": "Ir(CO)(N2) (L = N2, dinitrogen)", "ωB97M-V": 8.22, "PBE0-D3(BJ)": 8.34, "r²SCAN-D4": 8.49, "B2GP-PLYP-D3(BJ)": 8.5, "CCSD(T)": 8.4}, {"member": "Ir(CO)(CNMe) (L = CNMe, methyl isocyanide)", "ωB97M-V": 7.32, "PBE0-D3(BJ)": 7.38, "r²SCAN-D4": 7.49, "B2GP-PLYP-D3(BJ)": 7.57, "CCSD(T)": 7.5}, {"member": "Ir(CO)(PF3) (L = PF3, trifluorophosphine)", "ωB97M-V": 8.39, "PBE0-D3(BJ)": 8.43, "r²SCAN-D4": 8.49, "B2GP-PLYP-D3(BJ)": 8.63, "CCSD(T)": 8.57}, {"member": "Ir(CO)(PH3) (L = PH3, phosphine)", "ωB97M-V": 7.65, "PBE0-D3(BJ)": 7.69, "r²SCAN-D4": 7.79, "B2GP-PLYP-D3(BJ)": 7.9, "CCSD(T)": 7.85}, {"member": "Ir(CO)(PMe3) (L = PMe3, trimethylphosphine)", "ωB97M-V": 7.14, "PBE0-D3(BJ)": 7.14, "r²SCAN-D4": 7.23, "B2GP-PLYP-D3(BJ)": 7.4, "CCSD(T)": 7.37}, {"member": "Ir(CO)(NH3) (L = NH3, ammine)", "ωB97M-V": 7.45, "PBE0-D3(BJ)": 7.49, "r²SCAN-D4": 7.59, "B2GP-PLYP-D3(BJ)": 7.72, "CCSD(T)": 7.67}], "agreement": {"margin": 0.05, "all methods": {"on_each_member's_sign": {"agree": 9, "disagree": 0}, "on_each_pair's_order": {"agree": 34, "disagree": 0, "too_close_to_tell": 2}}, "PBE0-D3(BJ) against ωB97M-V": {"on_each_member's_sign": {"agree": 9, "disagree": 0}, "on_each_pair's_order": {"agree": 35, "disagree": 0, "too_close_to_tell": 1}, "mean_difference": 0.07, "mean_absolute_difference_as_percent_of_the_mean_size": 0.9, "mean_absolute_difference_in_changes_between_members_as_percent_of_their_mean_size": 9.0}, "r²SCAN-D4 against ωB97M-V": {"on_each_member's_sign": {"agree": 9, "disagree": 0}, "on_each_pair's_order": {"agree": 34, "disagree": 0, "too_close_to_tell": 2}, "mean_difference": 0.169, "mean_absolute_difference_as_percent_of_the_mean_size": 2.1, "mean_absolute_difference_in_changes_between_members_as_percent_of_their_mean_size": 11.0}, "B2GP-PLYP-D3(BJ) against ωB97M-V": {"on_each_member's_sign": {"agree": 9, "disagree": 0}, "on_each_pair's_order": {"agree": 35, "disagree": 0, "too_close_to_tell": 1}, "mean_difference": 0.332, "mean_absolute_difference_as_percent_of_the_mean_size": 4.2, "mean_absolute_difference_in_changes_between_members_as_percent_of_their_mean_size": 24.0}, "CCSD(T) against ωB97M-V": {"on_each_member's_sign": {"agree": 9, "disagree": 0}, "on_each_pair's_order": {"agree": 35, "disagree": 0, "too_close_to_tell": 1}, "mean_difference": 0.211, "mean_absolute_difference_as_percent_of_the_mean_size": 2.7, "mean_absolute_difference_in_changes_between_members_as_percent_of_their_mean_size": 8.4}}}, {"quantity": "the adiabatic ionisation energy, in eV", "methods_and_checks": ["Single points in PySCF, in a triple-zeta basis with diffuse functions (quadruple zeta for CCSD(T)), on ωB97X-D3(BJ) structures, with a shared spin–orbit shift and, unless the value is vertical, zero-point energy. A member may never have been made. Each ion has the lowest form that any start reached. Other isomers weren't searched for, and may lie lower. The check that follows covers only the members that are marked as within it. On 23 measured adiabatic ionisation energies of transition metals' compounds (small oxides, carbonyls, Cp compounds and three monofluorides), ωB97M-V is off by a mean of 0.22 eV (2.9%), which passes the limit of 5% that was set beforehand, as do its trends."], "members": [{"member": "Ir(C2H4)(CO) (L = C2H4, ethylene)", "ωB97M-V": 7.76, "PBE0-D3(BJ)": 7.65, "r²SCAN-D4": 7.68, "B2GP-PLYP-D3(BJ)": 7.68, "CCSD(T)": 7.64}, {"member": "Ir(CO)2 (L = CO, carbonyl)", "note": "With the spin–orbit shift, which the relaxation lacks, the relaxed Ir(CO)2⁺ is 0.09 eV higher than at the neutral's structure, so it may not be the lowest form. The triplet of Ir(CO)2⁺ lies too close to its singlet to be sure of its spin.", "ωB97M-V": 8.48, "PBE0-D3(BJ)": 8.45, "r²SCAN-D4": 8.51, "B2GP-PLYP-D3(BJ)": 8.52, "CCSD(T)": 8.44}, {"member": "Ir(CO)(NO) (L = NO, nitrosyl)", "note": "ωB97M-V is 0.43 eV from CCSD(T) for this value, so the main value is unsure. The double hybrid lies 0.72 eV outside the other functionals' range for this value. Either side may be wrong, as where one determinant describes a species badly. Its own record has more doubts.", "ωB97M-V": 8.38, "PBE0-D3(BJ)": 8.65, "r²SCAN-D4": 8.79, "B2GP-PLYP-D3(BJ)": 9.52, "CCSD(T)": 8.82}, {"member": "Ir(CO)(N2) (L = N2, dinitrogen)", "ωB97M-V": 8.13, "PBE0-D3(BJ)": 8.32, "r²SCAN-D4": 8.52, "B2GP-PLYP-D3(BJ)": 8.49, "CCSD(T)": 8.36}, {"member": "Ir(CO)(CNMe) (L = CNMe, methyl isocyanide)", "note": "With the spin–orbit shift, which the relaxation lacks, the relaxed Ir(CO)(CNMe)⁺ is 0.16 eV higher than at the neutral's structure, so it may not be the lowest form. The triplet of Ir(CO)(CNMe)⁺ lies too close to its singlet to be sure of its spin.", "ωB97M-V": 7.51, "PBE0-D3(BJ)": 7.46, "r²SCAN-D4": 7.52, "B2GP-PLYP-D3(BJ)": 7.54, "CCSD(T)": 7.47}, {"member": "Ir(CO)(PF3) (L = PF3, trifluorophosphine)", "note": "The spin–orbit shift, which is only rough for a transition metal's ions, is 0.30 eV for this value.", "ωB97M-V": 8.18, "PBE0-D3(BJ)": 8.07, "r²SCAN-D4": 8.05, "B2GP-PLYP-D3(BJ)": 8.12, "CCSD(T)": 8.05}, {"member": "Ir(CO)(PH3) (L = PH3, phosphine)", "note": "The spin–orbit shift, which is only rough for a transition metal's ions, is 0.31 eV for this value.", "ωB97M-V": 7.69, "PBE0-D3(BJ)": 7.6, "r²SCAN-D4": 7.62, "B2GP-PLYP-D3(BJ)": 7.61, "CCSD(T)": 7.6}, {"member": "Ir(CO)(PMe3) (L = PMe3, trimethylphosphine)", "note": "The spin–orbit shift, which is only rough for a transition metal's ions, is 0.30 eV for this value.", "ωB97M-V": 6.81, "PBE0-D3(BJ)": 6.65, "r²SCAN-D4": 6.62, "B2GP-PLYP-D3(BJ)": 6.67, "CCSD(T)": 6.71}, {"member": "Ir(CO)(NH3) (L = NH3, ammine)", "ωB97M-V": 7.36, "PBE0-D3(BJ)": 7.46, "r²SCAN-D4": 7.6, "B2GP-PLYP-D3(BJ)": 7.69, "CCSD(T)": 7.62}], "agreement": {"margin": 0.05, "all methods": {"on_each_member's_sign": {"agree": 9, "disagree": 0}, "on_each_pair's_order": {"agree": 29, "disagree": 3, "too_close_to_tell": 4}}, "PBE0-D3(BJ) against ωB97M-V": {"on_each_member's_sign": {"agree": 9, "disagree": 0}, "on_each_pair's_order": {"agree": 32, "disagree": 1, "too_close_to_tell": 3}, "mean_difference": 0.00111, "mean_absolute_difference_as_percent_of_the_mean_size": 1.6, "mean_absolute_difference_in_changes_between_members_as_percent_of_their_mean_size": 26.9}, "r²SCAN-D4 against ωB97M-V": {"on_each_member's_sign": {"agree": 9, "disagree": 0}, "on_each_pair's_order": {"agree": 31, "disagree": 2, "too_close_to_tell": 3}, "mean_difference": 0.0678, "mean_absolute_difference_as_percent_of_the_mean_size": 2.2, "mean_absolute_difference_in_changes_between_members_as_percent_of_their_mean_size": 40.8}, "B2GP-PLYP-D3(BJ) against ωB97M-V": {"on_each_member's_sign": {"agree": 9, "disagree": 0}, "on_each_pair's_order": {"agree": 30, "disagree": 3, "too_close_to_tell": 3}, "mean_difference": 0.171, "mean_absolute_difference_as_percent_of_the_mean_size": 3.2, "mean_absolute_difference_in_changes_between_members_as_percent_of_their_mean_size": 63.9}, "CCSD(T) against ωB97M-V": {"on_each_member's_sign": {"agree": 9, "disagree": 0}, "on_each_pair's_order": {"agree": 30, "disagree": 2, "too_close_to_tell": 4}, "mean_difference": 0.0456, "mean_absolute_difference_as_percent_of_the_mean_size": 2.1, "mean_absolute_difference_in_changes_between_members_as_percent_of_their_mean_size": 35.9}}}, {"quantity": "the adiabatic electron affinity, in eV"}, {"quantity": "the peak of the total cross section for ionisation by electrons, in Å²", "methods_and_checks": ["The binary-encounter-Bethe (BEB) model, on PySCF's Hartree–Fock orbitals with its threshold moved to DFT's ionisation energy, or on G₀W₀'s levels from ωB97X-D3(BJ). Both have core potentials beyond Ne. On 1 measured peak cross section of a transition metal's compound, BEB on Hartree–Fock's levels is off by 0.30 Å² (2.0%), but that is too few to judge."], "members": [{"member": "Ir(C2H4)(CO) (L = C2H4, ethylene)", "BEB on Hartree–Fock's levels": 14.1, "BEB on G₀W₀'s levels": 16.6}, {"member": "Ir(CO)2 (L = CO, carbonyl)", "BEB on Hartree–Fock's levels": 11.1, "BEB on G₀W₀'s levels": 13.3}, {"member": "Ir(CO)(NO) (L = NO, nitrosyl)", "BEB on Hartree–Fock's levels": 11.4, "BEB on G₀W₀'s levels": 13.2}, {"member": "Ir(CO)(N2) (L = N2, dinitrogen)", "BEB on Hartree–Fock's levels": 11.4, "BEB on G₀W₀'s levels": 13.5}, {"member": "Ir(CO)(CNMe) (L = CNMe, methyl isocyanide)", "BEB on Hartree–Fock's levels": 15.3, "BEB on G₀W₀'s levels": 18.3}, {"member": "Ir(CO)(PF3) (L = PF3, trifluorophosphine)", "BEB on Hartree–Fock's levels": 13.4, "BEB on G₀W₀'s levels": 16.1}, {"member": "Ir(CO)(PH3) (L = PH3, phosphine)", "BEB on Hartree–Fock's levels": 13.8, "BEB on G₀W₀'s levels": 16.4}, {"member": "Ir(CO)(PMe3) (L = PMe3, trimethylphosphine)", "BEB on Hartree–Fock's levels": 21.3, "BEB on G₀W₀'s levels": 25.3}, {"member": "Ir(CO)(NH3) (L = NH3, ammine)", "BEB on Hartree–Fock's levels": 12.7, "BEB on G₀W₀'s levels": 15.2}], "agreement": {"BEB on G₀W₀'s levels against BEB on Hartree–Fock's levels": {"on_each_member's_sign": {"agree": 9, "disagree": 0}, "on_each_pair's_order": {"agree": 34, "disagree": 1, "too_close_to_tell": 1}, "mean_difference": 2.6, "mean_absolute_difference_as_percent_of_the_mean_size": 18.8, "mean_absolute_difference_in_changes_between_members_as_percent_of_their_mean_size": 21.4}}}, {"quantity": "the mean static electronic polarisability, in Å³", "methods_and_checks": ["ωB97M-V without its VV10 term, in PySCF, with all electrons in x2c-TZVPPall and diffuse functions. The polarisability is the electronic part alone, from the dipole in small static fields. The check that follows covers only the members that are marked as within it. On 16 measured polarisabilities (of hydrides, halides, three metallocenes and OsO4), ωB97M-V is off by a mean of 0.31 Å³ (3.6%), which passes the limit of 6% that was set beforehand, as do its trends."], "members": [{"member": "Ir(C2H4)(CO) (L = C2H4, ethylene)", "ωB97M-V": 12.6}, {"member": "Ir(CO)2 (L = CO, carbonyl)", "ωB97M-V": 11.4}, {"member": "Ir(CO)(NO) (L = NO, nitrosyl)", "ωB97M-V": 10.8}, {"member": "Ir(CO)(N2) (L = N2, dinitrogen)", "ωB97M-V": 11.4}, {"member": "Ir(CO)(CNMe) (L = CNMe, methyl isocyanide)", "ωB97M-V": 15.1}, {"member": "Ir(CO)(PF3) (L = PF3, trifluorophosphine)", "ωB97M-V": 12.6}, {"member": "Ir(CO)(PH3) (L = PH3, phosphine)", "ωB97M-V": 13.4}, {"member": "Ir(CO)(PMe3) (L = PMe3, trimethylphosphine)", "ωB97M-V": 19.1}, {"member": "Ir(CO)(NH3) (L = NH3, ammine)", "ωB97M-V": 10.8}]}]}